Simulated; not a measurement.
{"formula": "Cs3Nb2Br9", "space_group": "P6_3/mmc", "property": "surface energy and band edges", "of": {"face": "(1 0 -1 0)", "termination": "Br, with half a plane of Cs at 0.09 Å and 4 Br at 1.25 Å beneath it as cut"}, "method": {"name": "r²SCAN+rVV10 on a slab, with HSE06 for the band edges that are marked so", "program": "dft", "known_error": "Magnets with a gap are untested, and on ten faces of other crystals ionisation energies were on average 0.8 eV too low in r²SCAN and 0.4 eV off in HSE06, and up to 1.7 and 1.1 too low."}, "notes": ["The slab was started in the crystal's magnetic order, and no other was tried at the face.", "The moments are sizes, for each element's outermost atoms, however deep those lie. Each is within a sphere whose radius is about 0.4 of its atom's shortest bond, so a change in that bond at the face changes the value by that alone.", "The cut isn't flat, but goes round some atoms.", "The cut breaks 14.4 Cs–Br (3.65 to 3.86 Å) bonds per nm², for the two new faces together.", "The slab's atoms weren't shaken in DFT, so any distortion that orders the orbitals at the face may have been missed. In our tests with a U on six faces whose ions have a choice of orbitals, shaking lowered two surface energies, by 12 and 23%.", "The slab is bare and stoichiometric. A learned potential (PET-OMat) chose its cut and starting positions, from which r²SCAN+rVV10 relaxed it, with its middle held. A reconstruction may have been missed.", "The remaining notes are on the crystal's structure and ground state.", "Without a U, the gap in r²SCAN+rVV10 of a compound with moments on an open d shell can be several times too narrow.", "r²SCAN+rVV10 can choose the wrong magnetic order, or give one to a crystal that really has none."], "caution": "Some of these results are doubtful; see the notes after them.", "structure": {"cell": {"a": 7.697, "c": 18.062}, "sites": [["Cs", "2b", 0, 0, 0.25], ["Cs", "4f", "1/3", "2/3", 0.0736], ["Nb", "4f", "1/3", "2/3", 0.6754], ["Br", "6h", 0.493, 0.986, 0.25], ["Br", "12k", 0.1728, 0.3456, 0.5929]], "relaxed_in": "r²SCAN+rVV10", "starting_structure": "a calculated one from the Materials Cloud three-dimensional crystals database, as copied in the data set Massive Atomic Diversity", "slab": {"atoms": 112, "thickness_A": 26.7, "surface_cell": {"a": 7.7, "b": 18.06, "gamma": 90.0}}}, "values": {"surface_energy_J_per_m2": 0.18, "ionisation_energy_eV": 4.38, "electron_affinity_eV": 3.66, "ionisation_energy_hse06_eV": 4.67, "electron_affinity_hse06_eV": 3.49, "gap_at_face_eV": 0.71, "tensile_surface_stress_averaged_over_directions_N_per_m": 0.0, "outer_atoms_move_out_from_slab_middle_A": {"Br": 0.0}, "moment_within_spheres_of_topmost_atoms_μB": {"Nb": 0.6}, "their_moment_within_spheres_in_the_crystal_μB": {"Nb": 0.6}}, "ground_state": {"method": "r²SCAN+rVV10", "program": "dft", "energy_above_hull_meV_per_atom": 0, "magnetic_order": "antiferromagnetic"}, "notes_on_the_results": {"notes": ["Those differ slightly, which adds to the error of any difference between the runs, and can by itself fail a check."]}, "run_times": {"this_property": ["The learned potential PET-OMat, first guess at the structure, which DFT may not use (56 atoms): 15 s on 4 vCPUs (AMD EPYC).", "The learned potential PET-OMat, screening and relaxations of candidate slabs, 5 runs: from 9 s (at most 96 atoms) to 12 min (at most 200 atoms, 6 faces) on 16 vCPUs (AMD EPYC), summing to 20 min.", "r²SCAN+rVV10 relaxation in a fixed cell, 4 runs (6 k-points, spin-polarised, cell with vacuum): from 88 s (56 atoms, 5 steps) to 4.5 min (112 atoms, 5 steps) on 16 vCPUs (AMD EPYC), summing to 10 min.", "r²SCAN+rVV10 relaxation in a fixed cell, 2 runs (4 k-points, spin-polarised, cell with vacuum, 6 steps): 4.0 min (112 atoms) and 4.9 min (168 atoms) on 32 vCPUs (AMD EPYC).", "r²SCAN+rVV10 single point, 11 runs (spin-polarised): from 39 s (56 atoms, 3 k-points, cell with vacuum) to 3.8 min (112 atoms, 8 k-points, cell with vacuum) on 16 vCPUs (AMD EPYC), summing to 19 min.", "r²SCAN+rVV10 single point (168 atoms, 4 k-points, spin-polarised, cell with vacuum): 4.5 min on 32 vCPUs (AMD EPYC).", "r²SCAN+rVV10 single point with band energies, 4 runs (spin-polarised): from 21 s (56 atoms, 4 k-points, bands at 1 k-point) to 6.7 min (112 atoms, 12 k-points, bands at 14 k-points, cell with vacuum) on 16 vCPUs (AMD EPYC), summing to 13 min.", "r²SCAN+rVV10 single point with band energies (168 atoms, 4 k-points, bands at 10 k-points, spin-polarised, cell with vacuum): 8.7 min on 32 vCPUs (AMD EPYC).", "HSE06 single point with band energies (56 atoms, 4 k-points, bands at 3 k-points, spin-polarised): 2.4 min on 32 vCPUs (AMD EPYC).", "PBEsol+U single point (56 atoms, 2 k-points, spin-polarised): 90 s on 4 vCPUs (AMD EPYC).", "HSE06 single point, 2 runs (56 atoms, spin-polarised): 21 min (4 k-points) and 3.1 h (6 k-points, cell with vacuum) on 32 vCPUs (AMD EPYC).", "HSE06 single point (56 atoms, 3 k-points, spin-polarised, cell with vacuum): 23 min on 16 vCPUs (AMD EPYC).", "HSE06 single point, out of memory (112 atoms, 2 k-points, spin-polarised, cell with vacuum): 9 s on 16 vCPUs (AMD EPYC).", "Together these used 146 vCPU-hours.", "These runs were for 3 cuts of its faces together."]}}